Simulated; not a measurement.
{"formula": "ZrRu4Al3", "space_group": "P4/mmm", "property": "Mössbauer parameters", "of": {"nucleus": "99Ru"}, "method": {"name": "r²SCAN", "program": "dft", "known_error": "In our tests its isomer shifts missed 11 measured ones by 0.06 mm/s on average, of a range of 1.9."}, "notes": ["The parameters are for atoms at rest. Velocities are for the γ ray of 89.4 keV. The coupling is eQVzz, for the excited level's tabulated quadrupole moment Q of +231 mb (Stone, IAEA, INDC(NDS)-0833, 2021).", "The isomer shift is against Ru metal, from the density at the nucleus by a straight line that is fitted to the measured shifts of 11 sites. Four of those are complex ions, which we calculated in salts of our own choice. We haven't compared this nucleus's calculated couplings with measured ones."], "values": {"sites": {"Ru": {"isomer_shift_mm_per_s": -0.36, "quadrupole_coupling_mm_per_s": -0.06, "Vzz_1e21_V_per_m2": -0.75, "asymmetry": 0.57, "Vzz_axis": "at right angles to c"}}}, "structure": {"cell": {"a": 4.322, "c": 6.128}, "sites": [["Zr", "1a", 0, 0, 0], ["Ru", "4i", 0, 0.5, 0.263], ["Al", "1b", 0, 0, 0.5], ["Al", "1c", 0.5, 0.5, 0], ["Al", "1d", 0.5, 0.5, 0.5]], "relaxed_in": "r²SCAN", "starting_structure": "a calculated one from the Alexandria database"}, "ground_state": {"method": "r²SCAN", "program": "dft", "energy_above_hull_meV_per_atom": 0, "magnetic_order": "none"}, "notes_on_the_results": {"notes": ["By Löwdin's projections, Ru's d orbitals hold 7.55 electrons, and dxy + dx²−y² − (dxz + dyz)/2 − dz² is +0.03, with z along the axis of Vzz. These counts move charge from anions to cations, so they compare only between sites with like neighbours, and to about 0.03 electron. A positive imbalance makes Vzz more positive, but uneven p orbitals, which aren't counted, often outweigh it."]}, "run_times": {"this_property": ["r²SCAN single point with electric field gradients (8 atoms, 3,528 k-points): 10 s on 16 vCPUs (AMD EPYC).", "r²SCAN single point with electric field gradients (8 atoms, 1,694 k-points): 23 s on 4 vCPUs (AMD EPYC).", "r²SCAN single point (8 atoms, 768 k-points): 12 s on 4 vCPUs (AMD EPYC).", "Together these used 5.0 vCPU-minutes."]}}